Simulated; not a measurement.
{"formula": "Eu2MgNbO6", "space_group": "P2_1/c", "property": "magnetic ground state among collinear orders", "method": {"name": "r²SCAN", "program": "dft", "known_error": "On compounds whose moments are Eu's in our tests, it told rightly whether a magnet has a net moment or is an antiferromagnet in 40 of 65, gave a net moment to 25 of the 51 antiferromagnets, and gave moments to all 6 that have no magnetic order. Its competing phases and elements may have used any of our builds. Put on one zero, their energies agreed within 0.13 meV per atom in nine of ten, but about one magnetic run in fifty ended in another state."}, "notes": ["The moments are spins alone, and a site's is that within a sphere whose radius is about 0.4 of its atom's shortest bond.", "The polarisation is averaged over about 0.1 eV.", "r²SCAN can make the volume of a compound of divalent Eu 5% too small. It also binds trivalent Eu too weakly, by about 0.6 eV for each Eu atom beyond its usual error, in our test against measurement.", "r²SCAN can choose the wrong magnetic order in a metal."], "caution": "Some of these results are doubtful; see the notes after them.", "values": {"magnetic_order": "ferromagnetic", "kind_of_order_is_decided_in_this_method": false, "net_moment_μB_per_formula_unit": 13.0, "magnetisation_T": 1.23, "site_moments_μB": {"Eu": 6.33}, "spin_polarisation_at_fermi_level_percent": 100, "whole_band_gap_of_the_insulating_spin_eV": 4.25, "list_of_orders": [{"order": "parallel spins", "energy_meV_per_magnetic_atom": 0}, {"order": "spins opposed in none of the Eu–Eu pairs at 3.89 Å, half at 3.95 Å and half at 5.34 Å", "energy_meV_per_magnetic_atom": 2.2}, {"order": "spins opposed in half of the Eu–Eu pairs at 3.89 Å, half at 3.95 Å and half at 5.34 Å", "energy_meV_per_magnetic_atom": 3.3}, {"order": "spins opposed in half of the Eu–Eu pairs at 3.89 Å, none at 3.95 Å and half at 5.34 Å", "energy_meV_per_magnetic_atom": 4.0}, {"order": "spins opposed in none of the Eu–Eu pairs at 3.89 Å, all at 3.95 Å and all at 5.34 Å", "energy_meV_per_magnetic_atom": 4.3}]}, "structure": {"cell": {"a": 5.537, "b": 5.655, "c": 9.622, "beta": 125.01}, "sites": [["Eu", "4e", 0.2403, 0.0456, 0.7487], ["Mg", "2a", 0, 0, 0], ["Nb", "2d", 0.5, 0, 0.5], ["O", "4e", 0.1682, 0.199, 0.4578], ["O", "4e", 0.2565, 0.7117, 0.4542], ["O", "4e", 0.3399, 0.0253, 0.2552]], "relaxed_in": "r²SCAN", "starting_structure": "a guess, made by putting other elements into another crystal's structure, and relaxing or resizing it with learned potentials"}, "ground_state": {"method": "r²SCAN", "program": "dft", "energy_above_hull_meV_per_atom": 0}, "notes_on_the_results": {"notes": ["By their coarse meshes of k-points, the list's energies can be several meV off.", "Its Eu has a moment of about 6 μB, which marks it as trivalent, or nearly so. The real trivalent ion has no moment in its ground state, since its orbital moment, which is left out here, cancels its spin. r²SCAN also puts its one empty majority-spin 4f level at or just above the Fermi level, which closes any real gap or makes it far too narrow.", "The magnetic order is undecided, since the lowest states are too close to rank with confidence. One of them has opposed spins and no net moment, and the values are for another. The pairs that O bridges at over 140° are Eu–O–Eu at 5.34 Å (159 to 160°).", "This is the lowest state found from 14 collinear starts. The list's distances and energies, per Eu, are from rougher runs with fewer k-points, on the structure relaxed from parallel spins. With the full k-points, and relaxed only where that promised a gain, the best other state lies 2.2 meV per Eu higher. The list leaves out further states, from +4.0 up.", "It is a half-metal, with its gap in the minority spin. r²SCAN puts europium's filled 4f states too high, which often closes a gap, and then makes its magnetic order and spin polarisation unreliable. In that functional the crystal's electrons nearly fill whole bands, so the real one may well be a semiconductor."]}}